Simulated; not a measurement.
{"formula": "Sr3Ti2VO9", "space_group": "C2/m", "property": "phonon spectrum", "method": {"name": "harmonic phonons by finite displacements in r²SCAN+U", "program": "Our DFT code for the forces and phonopy 4.13 for the interpolation, with our own scripts for the force constants and sums", "known_error": "In our tests of r²SCAN, 11 of 136 crystals with a measured structure had an imaginary mode, and in 7 crystals whose lowest mode was at 20i to 73i cm⁻¹, VASP's lay within 9 cm⁻¹ of it."}, "notes": ["The force constants are from frozen waves at 8 distinct wavevectors, on a superlattice that is at least 10 Å across.", "Its magnetic state has less symmetry than its space group, as has any distortion that comes with it, which can split modes, and where it makes two kinds of one named point, the softer is listed.", "The LO–TO splitting is from Born charges and ε∞ found by perturbation theory in our DFT code with PBEsol+U, on the crystal as relaxed in PBEsol+U, with a U of 2.4 eV on V, so the longitudinal modes and the highest frequency are less sure than the rest.", "The optical frequencies at Γ are without the shift of the longitudinal modes.", "The zone's boundary is listed only where a wave doubles the cell.", "The dispersion's lines are in the reciprocal axes of the conventional cell, and run from Γ up to the wave that doubles the primitive cell. A point with * is interpolated, which is least sure for the lowest branches, and can make a real mode imaginary. At ζ = 0 the longitudinal modes have their shift for that direction. The moments make some equivalent directions unlike. Each line is only one of those, and its indices don't say which.", "A negative frequency is an imaginary one.", "Wavevectors q are in the reciprocal axes of the conventional cell.", "The remaining notes are on the crystal's structure and ground state.", "r²SCAN+U can choose the wrong magnetic order, or give one to a crystal that really has none.", "A U can give moments to a compound with one d electron that really has none, as it does the metal SrVO₃, and VO₂, whose ions really pair.", "With a U, an order of the d orbitals can distort a crystal far more than it really does."], "caution": "Some of these results are doubtful; see the notes after them.", "values": {"has_imaginary_modes": true, "most_imaginary_frequency_cm-1": -44, "most_imaginary_at": "q = (0, 0, 1/2)", "highest_frequency_cm-1": 841, "optical_frequencies_at_gamma_cm-1": [65, 107, 113, 118, 121, 125, 125, 125, 139, 139, 141, 143, 149, 154, 158, 165, 187, 196, 254, 277, 284, 349, 359, 361, 366, 375, 377, 410, 414, 422, 430, 470, 472, 514, 515, 527, 540, 540, 544, 559, 815, 829], "highest_longitudinal_frequency_at_gamma_cm-1": 831, "frequencies_at_zone_boundary_cm-1": {"q = (0, 0, 1/2)": [-44, -38, 25, 86, 86, 88, 93, 119, 124, 139, 139, 140, 164, 168, 173, 178, 219, 221, 225, 226, 251, 257, 271, 309, 321, 321, 323, 349, 418, 419, 432, 437, 439, 440, 471, 484, 508, 515, 539, 541, 544, 548, 783, 794, 837], "q = (1/2, 1/2, 0)": [61, 100, 102, 106, 108, 113, 116, 119, 119, 120, 158, 179, 180, 196, 205, 219, 226, 238, 250, 254, 258, 275, 280, 315, 329, 337, 342, 352, 354, 362, 370, 459, 463, 463, 472, 498, 501, 514, 530, 538, 547, 549, 781, 786, 811], "q = (1, 0, 0)": [81, 100, 106, 109, 109, 110, 115, 117, 117, 120, 134, 182, 182, 195, 203, 214, 216, 238, 249, 261, 272, 277, 311, 329, 329, 336, 337, 344, 361, 363, 379, 450, 467, 469, 469, 487, 508, 528, 530, 539, 541, 553, 783, 793, 812], "q = (1/2, 1/2, 1/2)": [105, 109, 110, 114, 115, 115, 118, 123, 128, 146, 147, 155, 173, 175, 183, 201, 202, 213, 216, 259, 259, 277, 303, 309, 317, 337, 342, 349, 349, 399, 399, 412, 421, 472, 482, 505, 505, 511, 536, 540, 540, 552, 739, 805, 818], "q = (1, 0, 1/2)": [106, 108, 109, 112, 113, 114, 120, 121, 132, 147, 162, 167, 171, 192, 198, 201, 213, 234, 253, 256, 261, 285, 295, 319, 321, 324, 341, 344, 347, 390, 404, 406, 432, 469, 485, 490, 500, 513, 528, 535, 553, 579, 777, 796, 797]}, "dispersion_cm-1": {"(ζ, 0, 0)": {"ζ = 0": [0, 0, 0, 107, 112, 118, 119, 121, 125, 125, 130, 139, 141, 142, 149, 154, 158, 161, 178, 196, 254, 277, 280, 349, 359, 361, 366, 374, 377, 410, 414, 422, 430, 463, 470, 472, 515, 515, 527, 540, 541, 549, 756, 815, 829], "ζ = 1/2*": [71, 72, 98, 111, 113, 117, 122, 123, 123, 127, 158, 159, 164, 179, 181, 183, 208, 212, 223, 234, 258, 264, 287, 297, 303, 325, 357, 360, 386, 404, 406, 438, 451, 461, 476, 484, 505, 518, 535, 537, 549, 551, 775, 802, 818], "ζ = 1": [81, 100, 106, 109, 109, 110, 115, 117, 117, 120, 134, 182, 182, 195, 203, 214, 216, 238, 249, 261, 272, 277, 311, 329, 329, 336, 337, 344, 361, 363, 379, 450, 467, 469, 469, 487, 508, 528, 530, 539, 541, 553, 783, 793, 812]}, "(0, ζ, 0)": {"ζ = 0": [0, 0, 0, 65, 113, 119, 120, 125, 125, 125, 136, 139, 141, 143, 149, 150, 158, 165, 170, 187, 254, 268, 284, 349, 359, 361, 366, 375, 377, 410, 414, 422, 430, 462, 470, 472, 514, 516, 527, 540, 544, 559, 726, 815, 829], "ζ = 1/2*": [88, 91, 105, 110, 113, 115, 119, 119, 132, 132, 137, 151, 184, 203, 205, 226, 233, 237, 238, 248, 252, 262, 296, 310, 317, 322, 341, 349, 354, 410, 410, 422, 440, 485, 490, 493, 494, 506, 530, 539, 539, 552, 762, 795, 818], "ζ = 1": [81, 100, 106, 109, 109, 110, 115, 117, 117, 120, 134, 182, 182, 195, 203, 214, 216, 238, 249, 261, 272, 277, 311, 329, 329, 336, 337, 344, 361, 363, 379, 450, 467, 469, 469, 487, 508, 528, 530, 539, 541, 553, 783, 793, 812]}, "(0, 0, ζ)": {"ζ = 0": [0, 0, 0, 95, 107, 119, 121, 123, 125, 125, 131, 139, 141, 142, 149, 154, 158, 163, 176, 196, 254, 277, 277, 349, 359, 361, 366, 373, 377, 410, 414, 422, 430, 463, 471, 472, 515, 518, 527, 540, 541, 551, 743, 815, 830], "ζ = 1/4*": [50, 54, 67, 75, 84, 93, 109, 111, 111, 132, 135, 136, 142, 150, 168, 174, 178, 188, 197, 223, 262, 279, 291, 295, 315, 330, 378, 379, 400, 406, 414, 436, 438, 453, 470, 479, 512, 515, 536, 540, 541, 550, 758, 809, 834], "ζ = 1/2": [-44, -38, 25, 86, 86, 88, 93, 119, 124, 139, 139, 140, 164, 168, 173, 178, 219, 221, 225, 226, 251, 257, 271, 309, 321, 321, 323, 349, 418, 419, 432, 437, 439, 440, 471, 484, 508, 515, 539, 541, 544, 548, 783, 794, 837]}}, "density_of_states": {"bin_width_cm-1": 50, "percent_of_modes": [0, 4, 19, 11, 9, 8, 9, 7, 5, 7, 12, 2, 0, 0, 0, 4, 3], "percent_imaginary": "<0.1"}, "mean_frequency_cm-1": null, "zero_point_energy_meV_per_atom": null, "vibrational_entropy_J_per_K_mol_atoms": null, "isochoric_heat_capacity_J_per_K_mol_atoms": null}, "structure": {"cell": {"a": 9.503, "b": 5.532, "c": 6.745, "beta": 90.78}, "sites": [["Sr", "2a", 0, 0, 0], ["Sr", "4i", 0.3334, 0, 0.334], ["Ti", "4i", 0.3347, 0, 0.8319], ["V", "2c", 0, 0, 0.5], ["O", "2b", 0, 0.5, 0], ["O", "4e", 0.25, 0.25, 0], ["O", "4i", 0.1558, 0, 0.6672], ["O", "8j", 0.089, 0.2518, 0.3361]], "relaxed_in": "r²SCAN+U (U = 1.4 eV on Ti and 1 eV on V)", "starting_structure": "a calculated one from the Alexandria database"}, "ground_state": {"method": "r²SCAN+U", "program": "our DFT code", "energy_above_hull_meV_per_atom": 3, "magnetic_order": "antiferromagnetic"}, "notes_on_the_results": {"notes": ["There are imaginary modes at 1 of the 8 wavevectors that were calculated. The lowest calculated mode is 44i cm⁻¹ at q = (0, 0, 1/2). It has 99% of its kinetic energy on O. O moves furthest. So the crystal would distort at 0 K, unless zero-point motion prevents it. Heat can make such a structure stable, which harmonic phonons can't show.", "The sums over the modes don't count as values, since they need every mode to be real. With every imaginary mode taken as a real one of the same size, the sums over the zone give a mean frequency of 324 cm⁻¹, a zero-point energy of 60.2 meV per atom, and at 298 K an entropy of 21.5 and a heat capacity of 19.9 J/(K·mol of atoms). The lowest gap in the spectrum runs from 579 to 725 cm⁻¹.", "The forces are those of its calculated antiferromagnetic order at 0 K.", "Its d or f orbitals are ordered, and how its modes split depends on which of their states the search found.", "The remaining notes are on the crystal's structure and ground state.", "The crystal's relaxation began in space group P-3m1 with 15 atoms in the primitive cell, and didn't keep that symmetry."]}, "run_times": {"this_property": ["Our DFT code, r²SCAN+U single point, 233 runs (spin-polarised): from 67 s (30 atoms, 192 k-points) to 9.2 min (60 atoms, 96 k-points) on 16 vCPUs, summing to 10 h.", "Our DFT code, PBEsol+U single point, 3 runs (30 atoms, spin-polarised): from 12 s (36 k-points) to 35 s (144 k-points) on 16 vCPUs (AMD EPYC), summing to 68 s.", "Our DFT code, PBEsol+U search for the lowest filling of the orbitals (30 atoms, 8 k-points, spin-polarised, light settings): 91 s on 4 vCPUs (AMD EPYC).", "Our DFT code, PBEsol+U relaxation, 2 runs (30 atoms, spin-polarised): 37 s (120 k-points, 2 steps) and 51 s (64 k-points, 9 steps) on 16 vCPUs (AMD EPYC).", "Our DFT code, PBEsol+U single point with band energies, 3 runs (30 atoms, 120 k-points, spin-polarised): from 33 s (bands at 15 k-points) to 84 s (bands at 217 k-points) on 16 vCPUs (AMD EPYC), summing to 2.8 min.", "Our DFT code, PBEsol+U DFPT permittivity and Born charges with their ground state (30 atoms, 120 k-points, further k-points of its own for the field's response, spin-polarised): 7.9 min on 16 vCPUs (AMD EPYC).", "phonopy, phonon spectrum and thermal properties from given force constants (15 atoms): 7 s on 4 vCPUs (AMD EPYC).", "phonopy, phonon density of states from given force constants (15 atoms): 4 s on 4 vCPUs (AMD EPYC).", "phonopy, phonon dispersion from given force constants (15 atoms): 2 s on 4 vCPUs (AMD EPYC).", "Together these used 168 vCPU-hours."]}}